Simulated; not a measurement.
{"formula": "Sr2Ni4SnAs3", "space_group": "P-4m2", "property": "Mössbauer parameters", "of": {"nucleus": "119Sn"}, "method": {"name": "r²SCAN", "program": "dft", "known_error": "In our tests its isomer shifts missed 27 measured ones by 0.12 mm/s on average, and its splittings were typically a quarter off, and too large for tin(II)."}, "notes": ["The parameters are for atoms at rest. Velocities are for the γ ray of 23.87 keV. The splitting has the sign of eQVzz, for the excited level's tabulated quadrupole moment Q of −132 mb (Stone, IAEA, INDC(NDS)-0833, 2021).", "The isomer shift is against CaSnO₃ or SnO₂, from the density at the nucleus by a straight line that is fitted to the measured shifts of 27 sites. How well it ranks similar crystals hasn't been tested.", "Spin–orbit coupling is left out, which can move the gradients at and beside Sn. In our tests it moved some heavy elements' by next to nothing, and Bi's in Bi₂Se₃ by over half."], "values": {"sites": {"Sn": {"isomer_shift_mm_per_s": 1.96, "quadrupole_splitting_mm_per_s": 1.87, "Vzz_1e21_V_per_m2": -22.5, "asymmetry": 0, "Vzz_axis": "along c"}}}, "structure": {"cell": {"a": 4.249, "c": 9.935}, "sites": [["Sr", "2g", 0, 0.5, 0.2378], ["Ni", "1a", 0, 0, 0], ["Ni", "1b", 0.5, 0.5, 0], ["Ni", "2g", 0, 0.5, 0.6358], ["Sn", "1c", 0.5, 0.5, 0.5], ["As", "1d", 0, 0, 0.5], ["As", "2g", 0, 0.5, 0.879]], "relaxed_in": "r²SCAN", "starting_structure": "a calculated one from the Alexandria database"}, "ground_state": {"method": "r²SCAN", "program": "dft", "energy_above_hull_meV_per_atom": 79, "magnetic_order": "none"}, "notes_on_the_results": {"notes": ["By Löwdin's projections, Sn's valence shell holds 1.40 s and 2.77 p electrons, of which the p orbital along the axis of Vzz holds 1.13 electrons, and the two across it 0.82 each on average. These counts move charge from anions to cations, so they compare only between sites with like neighbours, and to about 0.03 electron. In our tests such counts followed large changes of a gradient, but not always those of about 10%. In a few test crystals an s electron was worth about +3.6 mm/s of shift, and a p electron −0.4."]}, "run_times": {"this_property": ["r²SCAN single point with electric field gradients (10 atoms, 2,250 k-points): 51 s on 16 vCPUs (Intel Xeon).", "r²SCAN single point with electric field gradients (10 atoms, 1,024 k-points): 2.1 min on 4 vCPUs (Intel Xeon).", "r²SCAN single point (10 atoms, 486 k-points): 1.8 min on 4 vCPUs (Intel Xeon).", "Together these used 29 vCPU-minutes."]}}